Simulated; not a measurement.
{"formula": "Eu9MgB20O41S2", "space_group": "P6_3/m", "property": "the elastic constants, and the bulk, shear and Young's moduli", "method": {"name": "small strains, starting from the crystal as relaxed in r²SCAN+D4", "program": "our DFT code", "run_in": "r²SCAN+D4", "as_run": ["Our DFT code strained the relaxed crystal, in r²SCAN+D4."], "in_general": "The cell is strained slightly along each independent direction, its atoms are relaxed, and the elastic constants are read from the stresses, in the ground state's own method and magnetic order. The moduli are Hill's means for a dense polycrystal at 0 K. They say how a perfect crystal gives at first, and nothing of when it yields or breaks. Our DFT code, VASP or ABINIT gives the forces and stresses, and our own scripts fit the constants to them. Outside our DFT code they also relax the atoms, and they correct VASP's stress for its cutoff.", "caveats": ["The ground state's runs didn't search the filling of the open d or f shell, so a state of lower energy, perhaps with a gap, may have been missed."]}, "notes": ["Our DFT code strained the relaxed crystal, in r²SCAN+D4."], "values": {"bulk_modulus_in_GPa": null, "shear_modulus_in_GPa": null, "Young's_modulus_in_GPa": null}, "structure": {"cell": {"a": 8.249, "c": 24.958}, "sites": [["Eu", "6h", 0.0841, 0.3153, 0.25], ["Eu", "12i", 0.1081, 0.7689, 0.6016], ["Mg", "2b", 0, 0, 0], ["B", "4f", "1/3", "2/3", 0.5287], ["B", "12i", 0.1364, 0.5014, 0.7], ["B", "12i", 0.1333, 0.7269, 0.0393], ["B", "12i", 0.145, 0.6281, 0.1345], ["O", "4f", "1/3", "2/3", 0.5861], ["O", "6h", 0.4185, 0.392, 0.25], ["O", "12i", 0.0275, 0.3985, 0.6548], ["O", "12i", 0.0783, 0.8525, 0.053], ["O", "12i", 0.1166, 0.594, 0.0756], ["O", "12i", 0.1791, 0.6968, 0.6968], ["O", "12i", 0.1858, 0.4813, 0.1524], ["O", "12i", 0.2011, 0.7291, 0.5112], ["S", "4e", 0, 0, 0.1809]], "relaxed_in": "r²SCAN+D4", "starting_structure": "a measured one from the Crystallography Open Database"}, "notes_on_the_results": {"notes": ["Stiffness: no result. A strained cell's electrons did not reach self-consistency."]}, "run_times": {"this_calculation": ["Our DFT code, r²SCAN+D4 relaxation in a fixed cell for the elastic constants, with its SCF unconverged (146 atoms, 50 k-points, spin-polarised): 32 min on 16 vCPUs (AMD EPYC).", "Our DFT code, r²SCAN+D4 relaxation in a fixed cell for the elastic constants, with its SCF unconverged, 4 runs (146 atoms, 50 k-points, spin-polarised): 50 min to 1.7 h each on 32 vCPUs, summing to 4.6 h.", "Our DFT code, r²SCAN+D4 relaxation in a fixed cell for the elastic constants, 2 runs (146 atoms, 50 k-points, spin-polarised): 64 min (10 steps) and 2.8 h (11 steps) on 16 vCPUs.", "Together these used 217 vCPU-hours."]}}